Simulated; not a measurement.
{"formula": "FeGeOTe", "space_group": "P2_12_12_1", "property": "dielectric response", "method": {"name": "r²SCAN finite displacements for the vibrations and the Born charges, by forces and Berry phases, and PBEsol+U (U = 3.5 eV on Fe) perturbation theory for the electronic permittivity, at 0 K, in its magnetic order", "program": "dft", "known_error": "In our tests on magnetic insulators, nearly all with a U, PBEsol's electronic permittivity on its own structures was typically 17% above the measured one (17 crystals, whose mean errors ran from 5 to 40%), and in CrN, where it stood in as it does here, both permittivities were about 35% above those of one measured film."}, "notes": ["The values leave out spin–orbit coupling.", "The remaining notes are on the crystal's structure and ground state.", "r²SCAN can choose the wrong magnetic order, or give one to a crystal that really has none."], "caution": "Some of these results are doubtful; see the notes after them.", "values": {"static_permittivity": null, "electronic_permittivity": null, "ionic_permittivity": null, "refractive_index": null, "principal_refractive_indices": null, "birefringence": null, "reflectance_below_the_gap": null, "electronic_polarisability_Å3_per_formula_unit": null, "static_permittivity_tensor": null, "electronic_permittivity_tensor": null, "born_charges_e": null, "infrared_active_frequencies_cm-1": null, "permittivity_that_each_adds": null, "other_optical_frequencies_cm-1": null, "highest_polar_longitudinal_frequency_cm-1": null}, "structure": {"cell": {"a": 5.89, "b": 6.709, "c": 8.374}, "sites": [["Fe", "4a", 0.0305, 0.1964, 0.0041], ["Ge", "4a", 0.0632, 0.6468, 1.026], ["O", "4a", 0.2375, 0.4178, 1.0142], ["Te", "4a", 0.255, 0.0178, 0.749]], "relaxed_in": "r²SCAN", "starting_structure": "a calculated one from the Open Quantum Materials Database"}, "ground_state": {"method": "r²SCAN", "program": "dft", "energy_above_hull_meV_per_atom": 229, "magnetic_order": "antiferromagnetic"}, "notes_on_the_results": {"notes": ["Those differ slightly, which adds to the error of any difference between the runs, and can by itself fail a check.", "Perturbation theory here doesn't take r²SCAN with spin, so the electronic permittivity is PBEsol+U's, on the same structure. HSE06 gave no electronic permittivity. The response to a field didn't converge with the k-points of our usual mesh, and no finer one was run. So PBEsol stood in for HSE06, with a U of 3.5 eV on Fe. In our tests PBEsol+U's value was 8 to 34% above HSE06's in seven magnets, and 81% in one with a narrow gap, so it doesn't compare well with another crystal's in HSE06.", "The numbers that follow are only as calculated, and are too unsure to count as results. In r²SCAN the least direct gap is only 0.18 eV, under our limit of 0.3 eV, below which the response to a field may not be converged. In PBEsol+U the least direct gap is only 0.13 eV, under our limit of 0.3 eV, below which the response to a field may not be converged.", "Electronic permittivity ε∞, with the ions held: 20.42 along a, 28.66 along b and 39.84 along c, with a mean of 29.64. Well below the gap and above the vibrations, the mean gives a refractive index of 5.444, and the birefringence is 1.793.", "Born charges in e, as means over directions: Fe +2.64 (principal values +2.16, +2.52 and +3.25), Ge +3.80 (principal values +2.81, +3.58 and +5.02), O −2.81 (principal values −5.24, −2.08 and −1.12), Te −3.63 (principal values −6.43, −2.38 and −2.09).", "The static permittivity is too unsure to count as a result. A vibration at Γ is imaginary, at 46i cm⁻¹, so in r²SCAN the crystal would distort, unless zero-point motion or heat holds it. The ions' response holds only at a minimum. Moving the atoms along the vibration at 46i cm⁻¹ would lower the space group to P2_1. From the electrons and the real vibrations alone, the static permittivity would be 40.5 along a, 42.4 along b and 129 along c, with a mean of 70.7. That leaves out a polar vibration that came out imaginary or at zero, so a real crystal's value may be far higher for a field along that vibration's dipole.", "Optical vibrations at Γ, without the longitudinal shift, run from 46i to 610 cm⁻¹, and number 45. The lowest optical vibration's kinetic energy is 59% Te, 25% Ge and 11% Fe, and the highest one's 92% O. With the field that a long polar wave brings, the highest frequency in any direction is 625 cm⁻¹, and that vibration's kinetic energy is 87% O.", "A comparison in PBEsol, with a U of 3.5 eV on Fe, on the crystal relaxed again, gave no result. In PBEsol+U the gap is only 0.08 eV, under our limit of 0.1 eV, below which the response to a field may not be converged. That relaxation, and any run in PBEsol with phonons or Berry phases, count in this record's times, but not in its values.", "The remaining notes are on the crystal's structure and ground state.", "Without a U, the gap in r²SCAN of a compound with moments on an open d shell can be several times too narrow."]}, "run_times": {"this_property": ["r²SCAN finite-difference Γ-point phonons with their ground state (16 atoms, 120 k-points, spin-polarised): 29 min on 16 vCPUs (Intel Xeon).", "r²SCAN single point with Berry-phase polarisation, 25 runs (16 atoms, 210 k-points, spin-polarised): 41 s to 2.2 min each on 16 vCPUs, summing to 30 min.", "HSE06 single point (16 atoms, 24 k-points, spin-polarised): 91 s on 16 vCPUs (Intel Xeon).", "HSE06 DFPT permittivity and Born charges with their ground state (16 atoms, 24 k-points, spin-polarised): 43 min on 32 vCPUs (AMD EPYC).", "PBEsol+U single point, 6 runs (16 atoms, spin-polarised): from 8 s (24 k-points, light settings) to 26 s (36 k-points) on 4 vCPUs, summing to 1.7 min.", "PBEsol+U single point, 2 runs (16 atoms, spin-polarised): 12 s (120 k-points) and 52 s (192 k-points) on 16 vCPUs (AMD EPYC).", "PBEsol+U search for the lowest filling of the orbitals, 3 runs (16 atoms, 8 k-points, spin-polarised, light settings): 7 to 39 s each on 4 vCPUs, summing to 62 s.", "PBEsol+U single point with band energies, 12 runs (16 atoms, 120 k-points, spin-polarised): from 18 s (bands at 35 k-points) to 87 s (bands at 135 k-points) on 16 vCPUs, summing to 9.0 min.", "PBEsol+U DFPT permittivity and Born charges with their ground state (16 atoms, 120 k-points, 1,680-point k-mesh for the field's response in a reduced basis, spin-polarised): 22 min on 32 vCPUs (Intel Xeon).", "PBEsol+U DFPT permittivity and Born charges with their ground state (16 atoms, 420 k-points, further k-points of its own for the field's response, spin-polarised): 52 min on 16 vCPUs (Intel Xeon).", "PBEsol+U relaxation, 3 runs (16 atoms, spin-polarised): from 19 s (120 k-points, 3 steps) to 57 s (72 k-points, 3 steps) on 16 vCPUs (AMD EPYC), summing to 1.7 min.", "Together these used 68 vCPU-hours."]}}